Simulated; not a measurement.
{"formula": "ScVCo2Sb2", "space_group": "Pmn2_1", "property": "dielectric response", "method": {"name": "r²SCAN perturbation theory, at 0 K", "program": "dft"}, "notes": ["In our tests on crystals that have gaps under 1.5 eV and no Pb or Bi, the electronic permittivity was up to 40% off.", "The indices and the reflectance, at normal incidence, hold well below the gap and above the vibrations, and the polarisability is by Clausius and Mossotti's relation. A single permittivity is a mean over directions, and the single index and the reflectance follow from the mean electronic permittivity. The principal indices are listed lowest first, and the birefringence is their spread.", "Tensors have x along a and y in the plane of a and b, and a Born tensor is that of the atom at its site's listed position, with a row for each direction of the field. An element's sites are numbered in the structure's order.", "The listed frequencies are harmonic, at Γ and transverse, with each degenerate set given once. Stability away from Γ wasn't calculated.", "The static permittivity is for a cell that keeps its shape, so it leaves out any part from a piezoelectric strain.", "The values leave out spin–orbit coupling."], "caution": "Some of these results are doubtful; see the notes after them.", "structure": {"cell": {"a": 4.186, "b": 8.305, "c": 5.901}, "sites": [["Sc", "2a", 0, 0.1247, 0], ["V", "2a", 0, 0.6245, 0.0271], ["Co", "2a", 0, 0.3886, 0.2783], ["Co", "2a", 0, 0.8507, 0.2396], ["Sb", "2a", 0, 0.1278, 0.4988], ["Sb", "2a", 0, 0.6227, 0.5309]], "relaxed_in": "r²SCAN", "starting_structure": "a calculated one from the Open Quantum Materials Database"}, "values": {"static_permittivity": 30.9, "electronic_permittivity": 19.9, "ionic_permittivity": 10.9, "refractive_index": 4.46, "principal_refractive_indices": [4.431, 4.478, 4.48], "birefringence": 0.049, "reflectance_below_the_gap": 0.402, "electronic_polarisability_Å3_per_formula_unit": 21.1, "static_permittivity_tensor": [[30.2, 0, 0], [0, 31.7, 0], [0, 0, 30.6]], "electronic_permittivity_tensor": [[20.0, 0, 0], [0, 19.6, 0], [0, 0, 20.1]], "born_charges_e": [{"site": "Sc", "mean": 2.71, "tensor": [[2.5, 0, 0], [0, 3.04, -0.32], [0, 0.01, 2.6]]}, {"site": "V", "mean": 3.16, "tensor": [[3.47, 0, 0], [0, 2.74, 0.03], [0, -0.11, 3.27]]}, {"site": "Co1", "mean": -5.27, "tensor": [[-5.53, 0, 0], [0, -4.66, 0.68], [0, 0.48, -5.61]]}, {"site": "Co2", "mean": -4.84, "tensor": [[-4.64, 0, 0], [0, -5.27, -0.53], [0, -0.26, -4.61]]}, {"site": "Sb1", "mean": 1.98, "tensor": [[2.29, 0, 0], [0, 2.09, 0.06], [0, -0.1, 1.55]]}, {"site": "Sb2", "mean": 2.25, "tensor": [[1.91, 0, 0], [0, 2.06, -0.2], [0, -0.1, 2.79]]}], "infrared_active_frequencies_cm-1": [94, 109, 111, 124, 124, 157, 160, 186, 187, 196, 216, 222, 231, 231, 244, 244, 251, 256, 261, 261, 271, 271, 275, 280, 287, 307, 316], "permittivity_that_each_adds": [0.64, 0.0, 0.07, 0.05, 0.18, 0.32, 0.01, 1.14, 0.1, 0.0, 0.17, 0.34, 0.18, 0.63, 0.27, 1.21, 0.43, 0.18, 1.04, 1.02, 0.03, 0.46, 1.37, 0.55, 0.05, 0.04, 0.44], "other_optical_frequencies_cm-1": [95, 131, 200, 221, 250, 277], "highest_polar_longitudinal_frequency_cm-1": 336}, "ground_state": {"method": "r²SCAN", "program": "dft", "energy_above_hull_meV_per_atom": 0, "magnetic_order": "none"}, "notes_on_the_results": {"notes": ["The k-mesh may be coarse for the vibrations. It wasn't refined further, since a small error in their forces would change the static permittivity by under 4%.", "The least direct gap is only 0.99 eV in r²SCAN, whose gaps are usually too narrow, so the electronic permittivity and the figures that grow with it may be too large. In our tests r²SCAN's ε∞ was 7% above measurement in GaAs, but 29% in Cu₂O, whose band edge has d states.", "Of the 10.9 that the ions add to the mean permittivity, 1.37 comes from the vibration at 275 cm⁻¹ (kinetic energy 52% Co and 42% Sc), 1.21 from that at 244 cm⁻¹ (41% Co, 30% Sb and 24% Sc) and 1.14 from that at 186 cm⁻¹ (71% Co and 23% Sb). The lowest vibration that adds 0.1 or more is at 94 cm⁻¹ (64% Sb, 20% Sc and 14% Co), and adds 0.64. The polar vibrations' mean frequency, weighted by what each adds and taken over inverse squares, is 201 cm⁻¹.", "The lowest optical vibration's kinetic energy is 64% Sb, 20% Sc and 14% Co, and the highest one's 58% Co and 26% V.", "The remaining notes are on the crystal's structure and ground state.", "Without spin–orbit coupling, a narrow gap in r²SCAN of a compound of Sb, Te, Hg or Tl can be too wide as well as too narrow."], "on_the_method": {"known_error": "In our tests against measurements, in r²SCAN, electronic permittivities over 5, in transition metals' compounds, were typically 16% too high (12 crystals), and static ones from 20 to 40 were 16% off (20, mostly measured at room temperature)."}}, "run_times": {"this_property": ["r²SCAN DFPT Γ-point phonons, permittivity and Born charges with their ground state (12 atoms, 108 k-points, further k-points of its own for the field's response): 77 s on 16 vCPUs (AMD EPYC)."]}}